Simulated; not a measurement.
{"material": "amorphous Sr₀.₇Sc₀.₃O₁.₁₅ on GaN", "family": "amorphous insulators on GaN and silicon carbide", "design": {"channel": "GaN", "host": "Sr", "guest": "Sc", "share": 0.3, "nitrogen": 0}, "what": "one periodic stack of amorphous Sr₀.₇Sc₀.₃O₁.₁₅ and GaN(0001), with two interfaces", "formula": "Ga120Sc16Sr37H18N120O70", "method": "Quenched from the melt with the learned potential PET-MAD, and partly relaxed in r²SCAN with the channel's inner planes held. The barriers use this stack's line-up, HSE06 edges for the channel, and dielectric-dependent PBE0 edges for the vibrating glass. The channel is two mirrored halves, whose backs are capped with hydrogen and face each other across a gap.", "check_against_measurements": {"summary": "Barriers for holes were compared with 18 photoemission values from three groups, mostly of simple oxides on GaN. A change of insulator within one group's values was 0.63 eV off, against 1.03 eV for predicting no change, but among the metal oxides alone it was hardly better than predicting no change. Barriers for electrons failed the same check (1.6 eV off, no better than no change), and oxynitrides, the interface's own dipole and the other properties are unchecked.", "properties": {"barrier for holes": {"bar": "missed, with an error in a change of 0.63 eV, where 0.5 was allowed and predicting no change gives 1.03", "least_change_taken_as_resolved": "0.65 eV"}}, "failed": {"barrier for electrons": "an error in a change of 1.63 eV, against a bar of 0.50 and 1.60 for predicting no change"}}, "known_limit": "Against 12 measured cases on GaN and SiC, ten of this method's conduction edges were within about 0.8 eV, as often high as low. MgO's was about 3 eV too low, and that of an oxide of Al and Ti 1.5 eV too high. So a change in the barrier for electrons between insulators was no better than predicting none.", "caveats": ["By our own rule, a cell is partly crystallised if its cations' strongest Bragg peak is over half a perfect crystal's. Glassy ones have 0.15 to 0.4 of it, and some lie between.", "The hybrid's gaps of these glasses can miss those of real films by about 2 eV either way. Silica's is 9.9 eV against a measured 8.9 (Afanas'ev and Stesmans, 2000), and MgO's barriers on GaN are 2.3 eV for holes and 0.1 for electrons, against a measured 1.2 and 2.8 (Supardan and colleagues, 2019)."], "quench_ps": 13.8, "partly_crystallised": false, "strongest_bragg_peak_of_the_cations": 0.254, "barriers_ev": {"electrons": 0.91, "holes": 0.738}, "r2scan_gap_at_one_k_point_ev": 2.193, "largest_force_left_ev_angstrom": 0.173, "structure_from_learned_potential": {"lattice_angstrom": [[9.567, 5.524, 0.0], [-9.567, 5.524, 0.0], [0.0, 0.0, 54.477]], "sites_fractional": [["Ga", 0.0036, 0.5001, 0.5175], ["Ga", 0.1669, 0.8354, 0.5176], ["Ga", 0.9985, 0.9956, 0.5165], ["Ga", 0.1675, 0.3345, 0.5166], ["Ga", 0.3346, 0.6695, 0.5177], ["Ga", 0.3349, 0.1718, 0.517], ["Ga", 0.5004, 0.4995, 0.5138], ["Ga", 0.664, 0.8355, 0.515], ["Ga", 0.5014, 0.0033, 0.5165], ["Ga", 0.6676, 0.3361, 0.5151], ["Ga", 0.8383, 0.6685, 0.504], ["Ga", 0.8361, 0.1747, 0.5126], ["N", 0.1676, 0.6688, 0.5048], ["N", 0.3337, 0.0027, 0.5048], ["N", 0.1644, 0.1645, 0.5046], ["N", 0.3345, 0.5033, 0.5039], ["N", 0.4987, 0.8352, 0.5037], ["N", 0.5014, 0.3336, 0.5026], ["N", 0.6695, 0.6709, 0.5025], ["N", 0.8337, 0.0021, 0.5037], ["N", 0.6657, 0.1694, 0.503], ["N", 0.8369, 0.4994, 0.503], ["N", 0.0051, 0.837, 0.5021], ["N", 0.0045, 0.3384, 0.5027], ["Ga", 0.1671, 0.6671, 0.4687], ["Ga", 0.3338, 0.0008, 0.4685], ["Ga", 0.167, 0.1671, 0.4684], ["Ga", 0.3323, 0.5007, 0.468], ["Ga", 0.4986, 0.8334, 0.4679], ["Ga", 0.4995, 0.3323, 0.4674], ["Ga", 0.6634, 0.6672, 0.4661], ["Ga", 0.8337, 0.0001, 0.4677], ["Ga", 0.6654, 0.1659, 0.4673], ["Ga", 0.834, 0.4954, 0.4664], ["Ga", 0.0054, 0.8383, 0.4662], ["Ga", 0.0017, 0.3346, 0.4674], ["N", 0.0, 0.5, 0.4556], ["N", 0.1667, 0.8333, 0.4556], ["N", 0.0, 0.0, 0.4556], ["N", 0.1667, 0.3333, 0.4556], ["N", 0.3333, 0.6667, 0.4556], ["N", 0.3333, 0.1667, 0.4556], ["N", 0.5, 0.5, 0.4556], ["N", 0.6667, 0.8333, 0.4556], ["N", 0.5, 0.0, 0.4556], ["N", 0.6667, 0.3333, 0.4556], ["N", 0.8333, 0.6667, 0.4556], ["N", 0.8333, 0.1667, 0.4556], ["Ga", 0.0, 0.5, 0.4197], ["Ga", 0.1667, 0.8333, 0.4197], ["Ga", 0.0, 0.0, 0.4197], ["Ga", 0.1667, 0.3333, 0.4197], ["Ga", 0.3333, 0.6667, 0.4197], ["Ga", 0.3333, 0.1667, 0.4197], ["Ga", 0.5, 0.5, 0.4197], ["Ga", 0.6667, 0.8333, 0.4197], ["Ga", 0.5, 0.0, 0.4197], ["Ga", 0.6667, 0.3333, 0.4197], ["Ga", 0.8333, 0.6667, 0.4197], ["Ga", 0.8333, 0.1667, 0.4197], ["N", 0.1667, 0.6667, 0.4079], ["N", 0.3333, 1.0, 0.4079], ["N", 0.1667, 0.1667, 0.4079], ["N", 0.3333, 0.5, 0.4079], ["N", 0.5, 0.8333, 0.4079], ["N", 0.5, 0.3333, 0.4079], ["N", 0.6667, 0.6667, 0.4079], ["N", 0.8333, 1.0, 0.4079], ["N", 0.6667, 0.1667, 0.4079], ["N", 0.8333, 0.5, 0.4079], ["N", 0.0, 0.8333, 0.4079], ["N", 1.0, 0.3333, 0.4079], ["Ga", 0.1667, 0.6667, 0.372], ["Ga", 0.3333, 1.0, 0.372], ["Ga", 0.1667, 0.1667, 0.372], ["Ga", 0.3333, 0.5, 0.372], ["Ga", 0.5, 0.8333, 0.372], ["Ga", 0.5, 0.3333, 0.372], ["Ga", 0.6667, 0.6667, 0.372], ["Ga", 0.8333, 1.0, 0.372], ["Ga", 0.6667, 0.1667, 0.372], ["Ga", 0.8333, 0.5, 0.372], ["Ga", 0.0, 0.8333, 0.372], ["Ga", 1.0, 0.3333, 0.372], ["N", 0.0, 0.5, 0.3603], ["N", 0.1667, 0.8333, 0.3603], ["N", 0.0, 0.0, 0.3603], ["N", 0.1667, 0.3333, 0.3603], ["N", 0.3333, 0.6667, 0.3603], ["N", 0.3333, 0.1667, 0.3603], ["N", 0.5, 0.5, 0.3603], ["N", 0.6667, 0.8333, 0.3603], ["N", 0.5, 0.0, 0.3603], ["N", 0.6667, 0.3333, 0.3603], ["N", 0.8333, 0.6667, 0.3603], ["N", 0.8333, 0.1667, 0.3603], ["Ga", 0.0, 0.5, 0.3243], ["Ga", 0.1667, 0.8333, 0.3243], ["Ga", 0.0, 0.0, 0.3243], ["Ga", 0.1667, 0.3333, 0.3243], ["Ga", 0.3333, 0.6667, 0.3243], ["Ga", 0.3333, 0.1667, 0.3243], ["Ga", 0.5, 0.5, 0.3243], ["Ga", 0.6667, 0.8333, 0.3243], ["Ga", 0.5, 0.0, 0.3243], ["Ga", 0.6667, 0.3333, 0.3243], ["Ga", 0.8333, 0.6667, 0.3243], ["Ga", 0.8333, 0.1667, 0.3243], ["N", 0.1667, 0.6667, 0.3126], ["N", 0.3333, 1.0, 0.3126], ["N", 0.1667, 0.1667, 0.3126], ["N", 0.3333, 0.5, 0.3126], ["N", 0.5, 0.8333, 0.3126], ["N", 0.5, 0.3333, 0.3126], ["N", 0.6667, 0.6667, 0.3126], ["N", 0.8333, 1.0, 0.3126], ["N", 0.6667, 0.1667, 0.3126], ["N", 0.8333, 0.5, 0.3126], ["N", 0.0, 0.8333, 0.3126], ["N", 1.0, 0.3333, 0.3126], ["H", 0.3333, 1.0, 0.2939], ["H", 0.1667, 0.1667, 0.2939], ["H", 0.3333, 0.5, 0.2939], ["H", 0.5, 0.8333, 0.2939], ["H", 0.6667, 0.6667, 0.2939], ["H", 0.6667, 0.1667, 0.2939], ["H", 0.8333, 0.5, 0.2939], ["H", 0.0, 0.8333, 0.2939], ["H", 1.0, 0.3333, 0.2939], ["Ga", 0.0121, 0.5024, 0.998], ["Ga", 0.1717, 0.8501, 0.9977], ["Ga", 0.9917, 0.9935, 0.0058], ["Ga", 0.1606, 0.3245, 0.999], ["Ga", 0.3407, 0.6795, 0.9983], ["Ga", 0.334, 0.1601, 0.0089], ["Ga", 0.4908, 0.4996, 0.9984], ["Ga", 0.6828, 0.831, 0.0014], ["Ga", 0.5102, 0.0009, 0.9989], ["Ga", 0.6651, 0.3358, 0.0001], ["Ga", 0.8318, 0.6581, 0.9957], ["Ga", 0.832, 0.1688, 0.9989], ["N", 0.1725, 0.6805, 0.01], ["N", 0.3424, 0.9978, 0.0131], ["N", 0.1645, 0.1605, 0.0126], ["N", 0.3249, 0.5006, 0.0107], ["N", 0.5123, 0.8355, 0.0113], ["N", 0.4958, 0.3351, 0.0122], ["N", 0.6651, 0.6538, 0.0114], ["N", 0.8354, 0.0076, 0.0138], ["N", 0.6672, 0.1701, 0.0119], ["N", 0.8394, 0.4979, 0.0104], ["N", 0.9959, 0.8279, 0.011], ["N", 0.0, 0.3305, 0.0117], ["Ga", 0.1675, 0.668, 0.0464], ["Ga", 0.3344, 0.9961, 0.0488], ["Ga", 0.1652, 0.1677, 0.0492], ["Ga", 0.3323, 0.5008, 0.0468], ["Ga", 0.5013, 0.8332, 0.0472], ["Ga", 0.5029, 0.3371, 0.0485], ["Ga", 0.667, 0.6642, 0.0471], ["Ga", 0.8319, 0.0015, 0.049], ["Ga", 0.6668, 0.167, 0.0473], ["Ga", 0.8352, 0.5003, 0.0465], ["Ga", 0.999, 0.8297, 0.0475], ["Ga", 0.9993, 0.3331, 0.0472], ["N", 0.0, 0.5, 0.0594], ["N", 0.1667, 0.8333, 0.0594], ["N", 0.0, 0.0, 0.0594], ["N", 0.1667, 0.3333, 0.0594], ["N", 0.3333, 0.6667, 0.0594], ["N", 0.3333, 0.1667, 0.0594], ["N", 0.5, 0.5, 0.0594], ["N", 0.6667, 0.8333, 0.0594], ["N", 0.5, 0.0, 0.0594], ["N", 0.6667, 0.3333, 0.0594], ["N", 0.8333, 0.6667, 0.0594], ["N", 0.8333, 0.1667, 0.0594], ["Ga", 0.0, 0.5, 0.0953], ["Ga", 0.1667, 0.8333, 0.0953], ["Ga", 0.0, 0.0, 0.0953], ["Ga", 0.1667, 0.3333, 0.0953], ["Ga", 0.3333, 0.6667, 0.0953], ["Ga", 0.3333, 0.1667, 0.0953], ["Ga", 0.5, 0.5, 0.0953], ["Ga", 0.6667, 0.8333, 0.0953], ["Ga", 0.5, 0.0, 0.0953], ["Ga", 0.6667, 0.3333, 0.0953], ["Ga", 0.8333, 0.6667, 0.0953], ["Ga", 0.8333, 0.1667, 0.0953], ["N", 0.1667, 0.6667, 0.1071], ["N", 0.3333, 1.0, 0.1071], ["N", 0.1667, 0.1667, 0.1071], ["N", 0.3333, 0.5, 0.1071], ["N", 0.5, 0.8333, 0.1071], ["N", 0.5, 0.3333, 0.1071], ["N", 0.6667, 0.6667, 0.1071], ["N", 0.8333, 1.0, 0.1071], ["N", 0.6667, 0.1667, 0.1071], ["N", 0.8333, 0.5, 0.1071], ["N", 0.0, 0.8333, 0.1071], ["N", 1.0, 0.3333, 0.1071], ["Ga", 0.1667, 0.6667, 0.143], ["Ga", 0.3333, 1.0, 0.143], ["Ga", 0.1667, 0.1667, 0.143], ["Ga", 0.3333, 0.5, 0.143], ["Ga", 0.5, 0.8333, 0.143], ["Ga", 0.5, 0.3333, 0.143], ["Ga", 0.6667, 0.6667, 0.143], ["Ga", 0.8333, 1.0, 0.143], ["Ga", 0.6667, 0.1667, 0.143], ["Ga", 0.8333, 0.5, 0.143], ["Ga", 0.0, 0.8333, 0.143], ["Ga", 1.0, 0.3333, 0.143], ["N", 0.0, 0.5, 0.1548], ["N", 0.1667, 0.8333, 0.1548], ["N", 0.0, 0.0, 0.1548], ["N", 0.1667, 0.3333, 0.1548], ["N", 0.3333, 0.6667, 0.1548], ["N", 0.3333, 0.1667, 0.1548], ["N", 0.5, 0.5, 0.1548], ["N", 0.6667, 0.8333, 0.1548], ["N", 0.5, 0.0, 0.1548], ["N", 0.6667, 0.3333, 0.1548], ["N", 0.8333, 0.6667, 0.1548], ["N", 0.8333, 0.1667, 0.1548], ["Ga", 0.0, 0.5, 0.1907], ["Ga", 0.1667, 0.8333, 0.1907], ["Ga", 0.0, 0.0, 0.1907], ["Ga", 0.1667, 0.3333, 0.1907], ["Ga", 0.3333, 0.6667, 0.1907], ["Ga", 0.3333, 0.1667, 0.1907], ["Ga", 0.5, 0.5, 0.1907], ["Ga", 0.6667, 0.8333, 0.1907], ["Ga", 0.5, 0.0, 0.1907], ["Ga", 0.6667, 0.3333, 0.1907], ["Ga", 0.8333, 0.6667, 0.1907], ["Ga", 0.8333, 0.1667, 0.1907], ["N", 0.1667, 0.6667, 0.2025], ["N", 0.3333, 1.0, 0.2025], ["N", 0.1667, 0.1667, 0.2025], ["N", 0.3333, 0.5, 0.2025], ["N", 0.5, 0.8333, 0.2025], ["N", 0.5, 0.3333, 0.2025], ["N", 0.6667, 0.6667, 0.2025], ["N", 0.8333, 1.0, 0.2025], ["N", 0.6667, 0.1667, 0.2025], ["N", 0.8333, 0.5, 0.2025], ["N", 0.0, 0.8333, 0.2025], ["N", 1.0, 0.3333, 0.2025], ["H", 0.3333, 1.0, 0.2212], ["H", 0.1667, 0.1667, 0.2212], ["H", 0.3333, 0.5, 0.2212], ["H", 0.5, 0.8333, 0.2212], ["H", 0.6667, 0.6667, 0.2212], ["H", 0.6667, 0.1667, 0.2212], ["H", 0.8333, 0.5, 0.2212], ["H", 0.0, 0.8333, 0.2212], ["H", 1.0, 0.3333, 0.2212], ["O", 0.5754, 0.0331, 0.8244], ["O", 0.9949, 0.4855, 0.5508], ["Sr", 0.6436, 0.8663, 0.8395], ["O", 0.7896, 0.7837, 0.8592], ["O", 0.5515, 0.2176, 0.5917], ["Sr", 0.9239, 0.097, 0.7403], ["Sr", 0.8421, 0.6367, 0.6683], ["Sr", 0.6737, 0.5889, 0.824], ["O", 0.841, 0.9345, 0.6237], ["O", 0.1643, 0.3446, 0.5497], ["Sr", 0.6389, 0.5151, 0.9388], ["O", 0.9499, 0.9428, 0.5489], ["O", 0.3661, 0.8422, 0.5985], ["O", 0.5569, 0.3227, 0.8111], ["Sr", 0.3639, 0.5044, 0.5753], ["Sr", 0.3435, 0.26, 0.8378], ["Sc", 0.1554, 0.8725, 0.8854], ["Sc", 0.819, 0.1037, 0.6151], ["O", 0.1936, 0.4851, 0.9208], ["O", 0.5381, 0.7223, 0.5981], ["O", 0.6851, 0.0148, 0.5862], ["O", 0.9848, 0.882, 0.6748], ["O", 0.3535, 0.9485, 0.8907], ["O", 0.8686, 0.9704, 0.919], ["O", 0.0003, 0.1338, 0.6983], ["O", 0.2511, 0.4962, 0.652], ["Sc", 0.3542, 0.5549, 0.8171], ["O", 0.5876, 0.4983, 0.5944], ["Sr", 0.395, 0.5284, 0.8925], ["O", 0.5473, 0.691, 0.8041], ["Sr", 0.9701, 0.2346, 0.8057], ["O", 0.8392, 0.1867, 0.5468], ["Sr", 0.769, 0.4544, 0.6104], ["Sr", 0.464, 0.1223, 0.6327], ["Sr", 0.0301, 0.959, 0.5932], ["O", 0.1441, 0.84, 0.5504], ["Sr", 0.807, 0.9471, 0.6682], ["O", 0.8081, 0.1554, 0.9658], ["O", 0.7983, 0.2772, 0.9209], ["Sr", 0.7441, 0.3723, 0.7785], ["O", 0.2425, 0.353, 0.8048], ["Sc", 0.0124, 0.3342, 0.5708], ["O", 0.6271, 0.9005, 0.8823], ["Sr", 0.0511, 0.3518, 0.6863], ["Sc", 0.8294, 0.0184, 0.561], ["Sc", 0.6566, 0.1917, 0.9487], ["O", 0.2025, 0.0747, 0.8755], ["Sr", 0.9731, 0.2121, 0.9332], ["O", 0.8095, 0.2997, 0.6919], ["O", 0.653, 0.5382, 0.6982], ["Sr", 0.6272, 0.8592, 0.9452], ["O", 0.6685, 0.0786, 0.6435], ["O", 0.2153, 0.0342, 0.8112], ["Sr", 0.1483, 0.041, 0.7067], ["Sr", 0.629, 0.1062, 0.8898], ["O", 0.8443, 0.2933, 0.5967], ["O", 0.3373, 0.1974, 0.6776], ["O", 0.5177, 0.0143, 0.5505], ["O", 0.0758, 0.4955, 0.9671], ["Sc", 0.2564, 0.4987, 0.954], ["O", 0.8657, 0.709, 0.5994], ["O", 0.9679, 0.1388, 0.5873], ["O", 0.4883, 0.138, 0.9248], ["Sr", 0.7655, 0.6764, 0.5587], ["Sc", 0.7001, 0.721, 0.6144], ["Sr", 0.13, 0.1001, 0.6499], ["Sc", 0.3959, 0.1687, 0.8928], ["Sr", 0.3278, 0.2198, 0.7778], ["O", 0.4037, 0.331, 0.911], ["O", 0.5316, 0.2249, 0.8639], ["O", 0.8692, 0.6301, 0.7957], ["O", 0.2541, 0.6605, 0.8211], ["O", 0.6448, 0.3506, 0.6507], ["O", 0.7826, 0.8555, 0.7528], ["Sr", 0.5967, 0.3068, 0.7061], ["Sr", 0.3546, 0.2312, 0.9517], ["O", 0.1297, 0.076, 0.7511], ["O", 0.1515, 0.4754, 0.5968], ["O", 0.1946, 0.9471, 0.9682], ["O", 0.1633, 0.2865, 0.9657], ["O", 0.8285, 0.191, 0.7706], ["Sr", 0.015, 0.948, 0.8417], ["Sr", 0.9686, 0.8629, 0.9461], ["O", 0.6431, 0.6843, 0.649], ["O", 0.8404, 0.3411, 0.8257], ["O", 0.5327, 0.5082, 0.5465], ["O", 0.7754, 0.8431, 0.9726], ["Sc", 0.683, 0.1877, 0.5706], ["O", 0.858, 0.6322, 0.963], ["Sr", 0.9833, 0.5311, 0.9307], ["O", 0.6619, 0.831, 0.5491], ["Sc", 0.5248, 0.3493, 0.5676], ["O", 0.3533, 0.2025, 0.5503], ["O", 0.8684, 0.9838, 0.8108], ["O", 0.9492, 0.4812, 0.6452], ["Sc", 0.7488, 0.8314, 0.893], ["O", 0.579, 0.3667, 0.7489], ["O", 0.6209, 0.3243, 0.9671], ["Sc", 0.7823, 0.2827, 0.6568], ["Sr", 0.6731, 0.9287, 0.7829], ["Sr", 0.9797, 0.884, 0.7807], ["O", 0.9626, 0.2299, 0.6451], ["Sr", 0.3206, 0.9042, 0.8312], ["Sc", 0.5055, 0.844, 0.573], ["Sr", 0.3286, 0.0161, 0.5755], ["O", 0.6131, 0.6789, 0.9149], ["O", 0.0929, 0.7823, 0.8534], ["O", 0.0757, 0.7732, 0.9172], ["Sc", 0.0811, 0.4243, 0.6307], ["Sr", 0.3187, 0.8795, 0.9379], ["Sr", 0.1455, 0.6725, 0.5765], ["Sr", 0.4783, 0.4459, 0.6627], ["Sc", 0.636, 0.2307, 0.8319], ["O", 0.4532, 0.4809, 0.9652], ["Sr", 0.0116, 0.5894, 0.8258], ["Sr", 0.4198, 0.736, 0.6321], ["O", 0.3701, 0.7023, 0.9644], ["Sr", 0.6534, 0.6102, 0.7397], ["O", 0.4262, 0.5092, 0.8477], ["O", 0.6806, 0.3484, 0.5491], ["O", 0.2377, 0.0603, 0.6163], ["O", 0.5189, 0.0016, 0.9653], ["O", 0.3476, 0.6875, 0.5516]]}, "structure_after_r2scan": {"lattice_angstrom": [[9.567, 5.524, 0.0], [-9.567, 5.524, 0.0], [0.0, 0.0, 54.477]], "sites_fractional": [["Ga", 0.0028, 0.4998, 0.5174], ["Ga", 0.1661, 0.835, 0.5173], ["Ga", 0.9974, 0.9955, 0.5166], ["Ga", 0.1661, 0.3342, 0.5168], ["Ga", 0.3336, 0.6694, 0.5178], ["Ga", 0.3336, 0.1714, 0.5167], ["Ga", 0.4988, 0.4987, 0.5139], ["Ga", 0.6629, 0.8356, 0.5152], ["Ga", 0.5001, 0.0029, 0.5165], ["Ga", 0.6663, 0.3355, 0.5151], ["Ga", 0.8377, 0.6688, 0.5043], ["Ga", 0.8353, 0.1745, 0.5128], ["N", 0.1669, 0.6683, 0.5047], ["N", 0.3332, 0.0028, 0.5046], ["N", 0.1633, 0.1647, 0.5046], ["N", 0.3333, 0.5029, 0.504], ["N", 0.4978, 0.8352, 0.5037], ["N", 0.5007, 0.3336, 0.5026], ["N", 0.6685, 0.6707, 0.5027], ["N", 0.8327, 0.0022, 0.5037], ["N", 0.6651, 0.1691, 0.5031], ["N", 0.8359, 0.4995, 0.503], ["N", 0.0042, 0.8372, 0.5021], ["N", 0.0033, 0.3379, 0.5028], ["Ga", 0.1672, 0.667, 0.4687], ["Ga", 0.3338, 0.0009, 0.4686], ["Ga", 0.1667, 0.1671, 0.4685], ["Ga", 0.3319, 0.5006, 0.4682], ["Ga", 0.4984, 0.8335, 0.468], ["Ga", 0.4994, 0.3323, 0.4674], ["Ga", 0.6633, 0.6673, 0.4663], ["Ga", 0.8336, 0.0003, 0.4678], ["Ga", 0.6653, 0.1658, 0.4675], ["Ga", 0.834, 0.4956, 0.4666], ["Ga", 0.0053, 0.8384, 0.4663], ["Ga", 0.0016, 0.3346, 0.4675], ["N", 0.0, 0.5, 0.4556], ["N", 0.1667, 0.8333, 0.4556], ["N", 0.0, 0.0, 0.4556], ["N", 0.1667, 0.3333, 0.4556], ["N", 0.3333, 0.6667, 0.4556], ["N", 0.3333, 0.1667, 0.4556], ["N", 0.5, 0.5, 0.4556], ["N", 0.6667, 0.8333, 0.4556], ["N", 0.5, 0.0, 0.4556], ["N", 0.6667, 0.3333, 0.4556], ["N", 0.8333, 0.6667, 0.4556], ["N", 0.8333, 0.1667, 0.4556], ["Ga", 0.0, 0.5, 0.4197], ["Ga", 0.1667, 0.8333, 0.4197], ["Ga", 0.0, 0.0, 0.4197], ["Ga", 0.1667, 0.3333, 0.4197], ["Ga", 0.3333, 0.6667, 0.4197], ["Ga", 0.3333, 0.1667, 0.4197], ["Ga", 0.5, 0.5, 0.4197], ["Ga", 0.6667, 0.8333, 0.4197], ["Ga", 0.5, 0.0, 0.4197], ["Ga", 0.6667, 0.3333, 0.4197], ["Ga", 0.8333, 0.6667, 0.4197], ["Ga", 0.8333, 0.1667, 0.4197], ["N", 0.1667, 0.6667, 0.4079], ["N", 0.3333, 1.0, 0.4079], ["N", 0.1667, 0.1667, 0.4079], ["N", 0.3333, 0.5, 0.4079], ["N", 0.5, 0.8333, 0.4079], ["N", 0.5, 0.3333, 0.4079], ["N", 0.6667, 0.6667, 0.4079], ["N", 0.8333, 1.0, 0.4079], ["N", 0.6667, 0.1667, 0.4079], ["N", 0.8333, 0.5, 0.4079], ["N", 0.0, 0.8333, 0.4079], ["N", 1.0, 0.3333, 0.4079], ["Ga", 0.1667, 0.6667, 0.372], ["Ga", 0.3333, 1.0, 0.372], ["Ga", 0.1667, 0.1667, 0.372], ["Ga", 0.3333, 0.5, 0.372], ["Ga", 0.5, 0.8333, 0.372], ["Ga", 0.5, 0.3333, 0.372], ["Ga", 0.6667, 0.6667, 0.372], ["Ga", 0.8333, 1.0, 0.372], ["Ga", 0.6667, 0.1667, 0.372], ["Ga", 0.8333, 0.5, 0.372], ["Ga", 0.0, 0.8333, 0.372], ["Ga", 1.0, 0.3333, 0.372], ["N", 0.0, 0.5, 0.3603], ["N", 0.1667, 0.8333, 0.3603], ["N", 0.0, 0.0, 0.3603], ["N", 0.1667, 0.3333, 0.3603], ["N", 0.3333, 0.6667, 0.3603], ["N", 0.3333, 0.1667, 0.3603], ["N", 0.5, 0.5, 0.3603], ["N", 0.6667, 0.8333, 0.3603], ["N", 0.5, 0.0, 0.3603], ["N", 0.6667, 0.3333, 0.3603], ["N", 0.8333, 0.6667, 0.3603], ["N", 0.8333, 0.1667, 0.3603], ["Ga", 0.0, 0.5, 0.3243], ["Ga", 0.1667, 0.8333, 0.3243], ["Ga", 0.0, 0.0, 0.3243], ["Ga", 0.1667, 0.3333, 0.3243], ["Ga", 0.3333, 0.6667, 0.3243], ["Ga", 0.3333, 0.1667, 0.3243], ["Ga", 0.5, 0.5, 0.3243], ["Ga", 0.6667, 0.8333, 0.3243], ["Ga", 0.5, 0.0, 0.3243], ["Ga", 0.6667, 0.3333, 0.3243], ["Ga", 0.8333, 0.6667, 0.3243], ["Ga", 0.8333, 0.1667, 0.3243], ["N", 0.1667, 0.6667, 0.3126], ["N", 0.3333, 1.0, 0.3126], ["N", 0.1667, 0.1667, 0.3126], ["N", 0.3333, 0.5, 0.3126], ["N", 0.5, 0.8333, 0.3126], ["N", 0.5, 0.3333, 0.3126], ["N", 0.6667, 0.6667, 0.3126], ["N", 0.8333, 1.0, 0.3126], ["N", 0.6667, 0.1667, 0.3126], ["N", 0.8333, 0.5, 0.3126], ["N", 0.0, 0.8333, 0.3126], ["N", 1.0, 0.3333, 0.3126], ["H", 0.3333, 1.0, 0.2939], ["H", 0.1667, 0.1667, 0.2939], ["H", 0.3333, 0.5, 0.2939], ["H", 0.5, 0.8333, 0.2939], ["H", 0.6667, 0.6667, 0.2939], ["H", 0.6667, 0.1667, 0.2939], ["H", 0.8333, 0.5, 0.2939], ["H", 0.0, 0.8333, 0.2939], ["H", 1.0, 0.3333, 0.2939], ["Ga", 0.0128, 0.5007, 0.998], ["Ga", 0.1692, 0.8474, 0.9979], ["Ga", 0.9765, 0.9825, 0.0011], ["Ga", 0.1577, 0.319, 0.9992], ["Ga", 0.3401, 0.6757, 0.998], ["Ga", 0.3307, 0.1595, 0.009], ["Ga", 0.4893, 0.4968, 0.9979], ["Ga", 0.6884, 0.8369, 0.0031], ["Ga", 0.5087, 0.9985, 0.9988], ["Ga", 0.6632, 0.3331, 0.9999], ["Ga", 0.8317, 0.6562, 0.9957], ["Ga", 0.8305, 0.1679, 0.9995], ["N", 0.1733, 0.6787, 0.01], ["N", 0.3412, 0.9973, 0.0126], ["N", 0.157, 0.152, 0.0117], ["N", 0.3239, 0.497, 0.0105], ["N", 0.5119, 0.8334, 0.0111], ["N", 0.4951, 0.3343, 0.0122], ["N", 0.6645, 0.6555, 0.0107], ["N", 0.8352, 0.0111, 0.0152], ["N", 0.6647, 0.1683, 0.0119], ["N", 0.8383, 0.4955, 0.0101], ["N", 0.9943, 0.8255, 0.011], ["N", 0.9999, 0.3302, 0.0117], ["Ga", 0.1675, 0.6681, 0.0463], ["Ga", 0.3344, 0.9959, 0.0485], ["Ga", 0.1623, 0.1654, 0.0483], ["Ga", 0.3319, 0.5002, 0.0466], ["Ga", 0.5012, 0.833, 0.0472], ["Ga", 0.5026, 0.3367, 0.0483], ["Ga", 0.6669, 0.6639, 0.047], ["Ga", 0.8336, 0.0024, 0.0494], ["Ga", 0.6667, 0.1667, 0.0473], ["Ga", 0.8353, 0.5002, 0.0463], ["Ga", 0.9989, 0.831, 0.047], ["Ga", 0.9992, 0.3329, 0.0472], ["N", 0.0, 0.5, 0.0594], ["N", 0.1667, 0.8333, 0.0594], ["N", 0.0, 0.0, 0.0594], ["N", 0.1667, 0.3333, 0.0594], ["N", 0.3333, 0.6667, 0.0594], ["N", 0.3333, 0.1667, 0.0594], ["N", 0.5, 0.5, 0.0594], ["N", 0.6667, 0.8333, 0.0594], ["N", 0.5, 0.0, 0.0594], ["N", 0.6667, 0.3333, 0.0594], ["N", 0.8333, 0.6667, 0.0594], ["N", 0.8333, 0.1667, 0.0594], ["Ga", 0.0, 0.5, 0.0953], ["Ga", 0.1667, 0.8333, 0.0953], ["Ga", 0.0, 0.0, 0.0953], ["Ga", 0.1667, 0.3333, 0.0953], ["Ga", 0.3333, 0.6667, 0.0953], ["Ga", 0.3333, 0.1667, 0.0953], ["Ga", 0.5, 0.5, 0.0953], ["Ga", 0.6667, 0.8333, 0.0953], ["Ga", 0.5, 0.0, 0.0953], ["Ga", 0.6667, 0.3333, 0.0953], ["Ga", 0.8333, 0.6667, 0.0953], ["Ga", 0.8333, 0.1667, 0.0953], ["N", 0.1667, 0.6667, 0.1071], ["N", 0.3333, 1.0, 0.1071], ["N", 0.1667, 0.1667, 0.1071], ["N", 0.3333, 0.5, 0.1071], ["N", 0.5, 0.8333, 0.1071], ["N", 0.5, 0.3333, 0.1071], ["N", 0.6667, 0.6667, 0.1071], ["N", 0.8333, 1.0, 0.1071], ["N", 0.6667, 0.1667, 0.1071], ["N", 0.8333, 0.5, 0.1071], ["N", 0.0, 0.8333, 0.1071], ["N", 1.0, 0.3333, 0.1071], ["Ga", 0.1667, 0.6667, 0.143], ["Ga", 0.3333, 1.0, 0.143], ["Ga", 0.1667, 0.1667, 0.143], ["Ga", 0.3333, 0.5, 0.143], ["Ga", 0.5, 0.8333, 0.143], ["Ga", 0.5, 0.3333, 0.143], ["Ga", 0.6667, 0.6667, 0.143], ["Ga", 0.8333, 1.0, 0.143], ["Ga", 0.6667, 0.1667, 0.143], ["Ga", 0.8333, 0.5, 0.143], ["Ga", 0.0, 0.8333, 0.143], ["Ga", 1.0, 0.3333, 0.143], ["N", 0.0, 0.5, 0.1548], ["N", 0.1667, 0.8333, 0.1548], ["N", 0.0, 0.0, 0.1548], ["N", 0.1667, 0.3333, 0.1548], ["N", 0.3333, 0.6667, 0.1548], ["N", 0.3333, 0.1667, 0.1548], ["N", 0.5, 0.5, 0.1548], ["N", 0.6667, 0.8333, 0.1548], ["N", 0.5, 0.0, 0.1548], ["N", 0.6667, 0.3333, 0.1548], ["N", 0.8333, 0.6667, 0.1548], ["N", 0.8333, 0.1667, 0.1548], ["Ga", 0.0, 0.5, 0.1907], ["Ga", 0.1667, 0.8333, 0.1907], ["Ga", 0.0, 0.0, 0.1907], ["Ga", 0.1667, 0.3333, 0.1907], ["Ga", 0.3333, 0.6667, 0.1907], ["Ga", 0.3333, 0.1667, 0.1907], ["Ga", 0.5, 0.5, 0.1907], ["Ga", 0.6667, 0.8333, 0.1907], ["Ga", 0.5, 0.0, 0.1907], ["Ga", 0.6667, 0.3333, 0.1907], ["Ga", 0.8333, 0.6667, 0.1907], ["Ga", 0.8333, 0.1667, 0.1907], ["N", 0.1667, 0.6667, 0.2025], ["N", 0.3333, 1.0, 0.2025], ["N", 0.1667, 0.1667, 0.2025], ["N", 0.3333, 0.5, 0.2025], ["N", 0.5, 0.8333, 0.2025], ["N", 0.5, 0.3333, 0.2025], ["N", 0.6667, 0.6667, 0.2025], ["N", 0.8333, 1.0, 0.2025], ["N", 0.6667, 0.1667, 0.2025], ["N", 0.8333, 0.5, 0.2025], ["N", 0.0, 0.8333, 0.2025], ["N", 1.0, 0.3333, 0.2025], ["H", 0.3333, 1.0, 0.2212], ["H", 0.1667, 0.1667, 0.2212], ["H", 0.3333, 0.5, 0.2212], ["H", 0.5, 0.8333, 0.2212], ["H", 0.6667, 0.6667, 0.2212], ["H", 0.6667, 0.1667, 0.2212], ["H", 0.8333, 0.5, 0.2212], ["H", 0.0, 0.8333, 0.2212], ["H", 1.0, 0.3333, 0.2212], ["O", 0.5303, 0.995, 0.821], ["O", 0.9933, 0.4841, 0.5506], ["Sr", 0.6222, 0.85, 0.8393], ["O", 0.7588, 0.7506, 0.8591], ["O", 0.5473, 0.2172, 0.5915], ["Sr", 0.8856, 0.0702, 0.739], ["Sr", 0.8315, 0.6213, 0.6695], ["Sr", 0.6308, 0.5562, 0.8244], ["O", 0.8313, 0.9267, 0.6231], ["O", 0.1609, 0.3428, 0.5498], ["Sr", 0.6286, 0.4935, 0.9369], ["O", 0.9476, 0.9424, 0.5489], ["O", 0.362, 0.8445, 0.5984], ["O", 0.5164, 0.2854, 0.8105], ["Sr", 0.3594, 0.5029, 0.5757], ["Sr", 0.3086, 0.226, 0.8373], ["Sc", 0.1534, 0.849, 0.8837], ["Sc", 0.8128, 0.0997, 0.6154], ["O", 0.1822, 0.4659, 0.9209], ["O", 0.5302, 0.7198, 0.5986], ["O", 0.681, 0.014, 0.5862], ["O", 0.9787, 0.8703, 0.6748], ["O", 0.3495, 0.9374, 0.8922], ["O", 0.8535, 0.9486, 0.9194], ["O", 0.9798, 0.1167, 0.6976], ["O", 0.2389, 0.4939, 0.6531], ["Sc", 0.315, 0.521, 0.8166], ["O", 0.5827, 0.4983, 0.5944], ["Sr", 0.3752, 0.4998, 0.8925], ["O", 0.5094, 0.6672, 0.8056], ["Sr", 0.9432, 0.2123, 0.8047], ["O", 0.8367, 0.1846, 0.5469], ["Sr", 0.7611, 0.4497, 0.6109], ["Sr", 0.4591, 0.113, 0.6316], ["Sr", 0.0228, 0.9545, 0.594], ["O", 0.1449, 0.8393, 0.5501], ["Sr", 0.7971, 0.93, 0.6674], ["O", 0.8073, 0.1527, 0.9664], ["O", 0.795, 0.2673, 0.9208], ["Sr", 0.7067, 0.34, 0.7785], ["O", 0.2154, 0.3226, 0.8036], ["Sc", 0.0095, 0.3331, 0.5713], ["O", 0.631, 0.9034, 0.8812], ["Sr", 0.0388, 0.3387, 0.6866], ["Sc", 0.8271, 0.0174, 0.5616], ["Sc", 0.6525, 0.181, 0.9488], ["O", 0.1851, 0.045, 0.8748], ["Sr", 0.9668, 0.1955, 0.9338], ["O", 0.7982, 0.2921, 0.6923], ["O", 0.6359, 0.5235, 0.699], ["Sr", 0.6341, 0.8437, 0.9476], ["O", 0.6599, 0.0708, 0.6431], ["O", 0.1726, 0.9986, 0.809], ["Sr", 0.1294, 0.0288, 0.7075], ["Sr", 0.6252, 0.1031, 0.8904], ["O", 0.8399, 0.2916, 0.5968], ["O", 0.3255, 0.192, 0.6797], ["O", 0.5141, 0.0136, 0.5505], ["O", 0.0766, 0.4955, 0.967], ["Sc", 0.2534, 0.4889, 0.954], ["O", 0.8604, 0.7044, 0.5989], ["O", 0.9649, 0.1383, 0.5879], ["O", 0.4861, 0.132, 0.9251], ["Sr", 0.7611, 0.6739, 0.5586], ["Sc", 0.6919, 0.7117, 0.6142], ["Sr", 0.125, 0.0919, 0.651], ["Sc", 0.3783, 0.1452, 0.8928], ["Sr", 0.2939, 0.1928, 0.7769], ["O", 0.3807, 0.3056, 0.9112], ["O", 0.513, 0.2071, 0.8639], ["O", 0.8276, 0.5995, 0.7963], ["O", 0.1935, 0.605, 0.8165], ["O", 0.6328, 0.3393, 0.6511], ["O", 0.744, 0.8308, 0.753], ["Sr", 0.5734, 0.287, 0.7052], ["Sr", 0.3477, 0.2163, 0.9522], ["O", 0.0897, 0.0507, 0.7511], ["O", 0.1478, 0.4758, 0.5974], ["O", 0.1896, 0.9334, 0.9672], ["O", 0.1598, 0.2807, 0.9658], ["O", 0.7933, 0.1615, 0.7704], ["Sr", 0.9871, 0.9146, 0.8419], ["Sr", 0.9703, 0.8482, 0.9438], ["O", 0.6456, 0.6723, 0.6492], ["O", 0.7981, 0.3023, 0.8248], ["O", 0.5281, 0.5071, 0.5465], ["O", 0.8222, 0.8792, 0.9757], ["Sc", 0.6793, 0.1864, 0.5706], ["O", 0.8368, 0.6259, 0.9624], ["Sr", 0.9827, 0.5144, 0.9295], ["O", 0.6592, 0.8312, 0.5492], ["Sc", 0.5218, 0.3483, 0.5673], ["O", 0.3525, 0.202, 0.5498], ["O", 0.8378, 0.9616, 0.8116], ["O", 0.9366, 0.4742, 0.6457], ["Sc", 0.7313, 0.8141, 0.8928], ["O", 0.5441, 0.337, 0.7486], ["O", 0.6153, 0.3132, 0.967], ["Sc", 0.7737, 0.2743, 0.6571], ["Sr", 0.6384, 0.9081, 0.7835], ["Sr", 0.942, 0.8614, 0.781], ["O", 0.9517, 0.2265, 0.6454], ["Sr", 0.2756, 0.8564, 0.8221], ["Sc", 0.5015, 0.8433, 0.5732], ["Sr", 0.323, 0.016, 0.5753], ["O", 0.5958, 0.6638, 0.915], ["O", 0.082, 0.7602, 0.8515], ["O", 0.0716, 0.7533, 0.9155], ["Sc", 0.0712, 0.4209, 0.6312], ["Sr", 0.3179, 0.8681, 0.9378], ["Sr", 0.1408, 0.6711, 0.5766], ["Sr", 0.4691, 0.4391, 0.6634], ["Sc", 0.5946, 0.192, 0.8309], ["O", 0.4523, 0.4739, 0.9646], ["Sr", 0.9634, 0.5518, 0.8269], ["Sr", 0.4056, 0.7308, 0.6317], ["O", 0.3717, 0.6931, 0.9641], ["Sr", 0.6291, 0.5845, 0.7405], ["O", 0.3839, 0.4723, 0.8476], ["O", 0.678, 0.3471, 0.549], ["O", 0.2316, 0.0566, 0.6168], ["O", 0.5194, 0.9905, 0.9652], ["O", 0.3447, 0.6864, 0.5516]]}, "definitions": "The barrier for holes is the channel's valence edge less the insulator's, and that for electrons is the insulator's conduction edge less the channel's. By our own rule, the glass's valence edge passes over one filled level for every 20 anions, which in oxides usually puts it 0.2 to 0.7 eV under the highest, and with nitrogen can put it further. Its conduction edge passes over up to as many empty levels that are spread over fewer than ten atoms.", "run_times": ["r²SCAN and HSE06 on the channel's crystal (4 atoms): 11 s on 16 vCPUs (Intel Xeon).", "melt, quench and vibrations of the glass with PET-MAD, 6 runs (101 atoms): 1,729 to 1,789 s each on 4 vCPUs (AMD EPYC).", "r²SCAN relaxation of the glass in the DFT code, 6 runs (101 atoms): 144 to 519 s each on 16 vCPUs (AMD EPYC, Intel Xeon).", "levels of the glass in the DFT code, once with HSE06 and twice with dielectric-dependent PBE0, 6 runs (101 atoms): 299 to 810 s each on 16 vCPUs (AMD EPYC, Intel Xeon).", "melt and quench of the insulator on the channel with PET-MAD, 10 runs (291 atoms): 1,248 to 2,898 s each on 16 vCPUs (AMD EPYC, Intel Xeon).", "r²SCAN relaxation of the stack in the DFT code, 10 runs (381 atoms): 662 to 1,728 s each on 16 vCPUs (Intel Xeon)."]}